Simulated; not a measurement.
{"formula": "Mg2CdBr6", "space_group": "P-31m", "property": "one free layer's structure and bands, and the energy to peel it off the crystal", "method": {"name": "r²SCAN+rVV10, with HSE06 for the gap that is marked so", "program": "dft", "known_error": "In our tests its exfoliation energies lay within the wide scatter of measurements for three crystals and 35% under the one measurement for a fourth, the gaps of 11 monolayers were on average a fifth narrower than tunnelling spectra give on a substrate (which itself narrows them), and the ionisation energies of three dichalcogenides were within 0.15 eV of the usual values on a substrate, so that with the narrow gaps their affinities came out 0.4 to 0.6 eV too large, while wide-gap BN's ionisation energy was 1.5 eV too small. Those tests were all without HSE06."}, "notes": ["The layer's values leave out spin–orbit coupling.", "The shortest contact between the crystal's layers is Br–Br.", "The layer was relaxed with about 14 Å of vacuum between its images, keeping its symmetry, and wasn't tested for distortions or unstable vibrations. Its cell is converged to about 0.3% by its stress, with any steps made between relaxations in fixed cells.", "The space group and the ground state are the bulk crystal's, as are the sizes of the errors in the later notes, though their warnings about the method hold for the layer too.", "The remaining notes are on the crystal's structure and ground state.", "The gap of a halide in r²SCAN+rVV10 is typically 25 to 35% too narrow, by our tests."], "caution": "Some of these results are doubtful; see the notes after them.", "structure": {"free_layer": {"layer_group_in_its_standard_setting": "p-31m", "cell": {"a": 6.722, "b": 6.722, "gamma": 120.0}, "columns": ["element", "x", "y", "height_Å"], "atoms": [["Mg", 0.3333, 0.6667, 0.0], ["Mg", 0.6667, 0.3333, 0.0], ["Cd", 0.0, 0.0, 0.0], ["Br", 0.0, 0.3446, -1.525], ["Br", 0.3446, 0.0, -1.525], ["Br", 0.6554, 0.6554, -1.525], ["Br", 0.0, 0.6554, 1.525], ["Br", 0.3446, 0.3446, 1.525], ["Br", 0.6554, 0.0, 1.525]], "relaxed_in": "r²SCAN+rVV10"}, "bulk_crystal": {"cell": {"a": 6.722, "c": 6.279}, "sites": [["Mg", "2c", "1/3", "2/3", 0], ["Cd", "1a", 0, 0, 0], ["Br", "6k", 0.3442, 0, 0.2426]], "relaxed_in": "r²SCAN+rVV10", "starting_structure": "a calculated one from the Alexandria database"}}, "values": {"exfoliation_energy_meV_per_Å2": 11.8, "exfoliation_energy_meV_per_atom": 51, "layer_band_gap_eV": 4.6, "layer_gap_is_direct": null, "layer_least_direct_gap_eV": 4.66, "layer_least_direct_gap_at": "Γ", "layer_band_gap_hse06_eV": 5.19, "layer_ionisation_energy_eV": 7.71, "layer_electron_affinity_eV": 3.1, "layer_magnetic_order": "none", "layer_thickness_between_outermost_nuclei_Å": 3.05, "layer_strain_when_freed_percent": 0.0, "layer_spacing_in_the_crystal_Å": 6.28, "shortest_contact_between_layers_Å": 3.85}, "ground_state": {"method": "r²SCAN+rVV10", "program": "dft", "energy_above_hull_meV_per_atom": 5, "magnetic_order": "none"}, "notes_on_the_results": {"notes": ["The layer's gap comes out indirect, with its valence top at a point 0.5 of the way from Γ to K and its conduction bottom at Γ, but by under 0.1 eV, too little for the method to settle.", "In HSE06, by the DFT code, at the same positions and without spin–orbit coupling, the layer's gap is 5.19 eV, direct or nearly so. The crystal's gap in HSE06 is 4.66 eV."]}, "run_times": {"this_property": ["r²SCAN+rVV10 single point, 7 runs (9 atoms): from 8 s (80 k-points) to 16 s (16 k-points, cell with vacuum) on 4 vCPUs, summing to 81 s.", "r²SCAN+rVV10 relaxation in a fixed cell, 2 runs (9 atoms, 16 k-points, cell with vacuum): 15 s (4 steps) and 23 s (3 steps) on 4 vCPUs (Intel Xeon).", "r²SCAN+rVV10 single point with band energies, 2 runs (9 atoms, 16 k-points, cell with vacuum): 5 s (bands at 28 k-points) and 5 s (bands at 33 k-points) on 16 vCPUs (AMD EPYC).", "HSE06 single point with band energies, 2 runs (9 atoms): 9 s (3×3×3 k-mesh, bands at 4 k-points) and 20 s (12 k-points, bands at 7 k-points, cell with vacuum) on 16 vCPUs (AMD EPYC).", "Together these used 18 vCPU-minutes."]}}